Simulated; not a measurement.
{"formula": "Mn", "space_group": "R3c", "property": "plasma frequency and Fermi velocity", "method": {"name": "r²SCAN", "program": "The DFT code and BoltzTraP2 26.3.1", "known_error": "In our tests on 28 metals, its plasma frequencies missed the measured ones by 13% in the median and were mostly too high, most of all in the magnets Fe and FeSn, at 1.7 and 2.6 times the measured."}, "notes": ["BoltzTraP2 interpolated the bands from 346 irreducible k-points. The sums over the Fermi surface are at 300 K, without spin–orbit coupling. The plasma frequency is Drude's, unscreened. All electrons are taken to have one mean free path λ, which isn't calculated. Correlations that make electrons heavier are left out.", "These are the figures of the magnetic order that is given, and can change much with that order.", "The remaining notes are on the crystal's structure and ground state.", "A non-collinear magnetic order, of which none was calculated, may be lower.", "r²SCAN can give a metal moments that are too large, or that the real one lacks, and can choose the wrong order.", "r²SCAN's large moments on Mn made several metals' volumes over 5% too large in our tests."], "structure": {"cell": {"a": 6.769, "c": 8.648}, "sites": [["Mn", "6a", 0, 0, 0], ["Mn", "18b", 0.0324, 0.2527, 0.2542]], "relaxed_in": "r²SCAN", "starting_structure": "a calculated one from the Open Quantum Materials Database"}, "values": {"plasma_frequency_eV": 1.17, "rms_fermi_velocity_1e5_m_per_s": 1.23, "resistivity_times_mean_free_path_1e-16_ohm_m2": 48.7, "lowest_plasma_frequency_eV": 1.13, "highest_plasma_frequency_eV": 1.26, "resistivity_times_mean_free_path_along_best_axis_1e-16_ohm_m2": 43.8, "resistivity_times_mean_free_path_along_worst_axis_1e-16_ohm_m2": 51.7}, "ground_state": {"method": "r²SCAN", "program": "dft", "energy_above_hull_meV_per_atom": 64, "magnetic_order": "antiferromagnetic"}, "notes_on_the_results": {"notes": ["The plasma frequency is 1.13 eV in the ab plane and 1.26 along c, with a root mean square of 1.17. On their own k-mesh, these sums have 0.50 states per eV and atom at the Fermi level.", "The resistivity times λ is 51.7 × 10⁻¹⁶ Ω m² in the ab plane and 43.8 along c, with a harmonic mean of 48.7.", "The remaining notes are on the crystal's structure and ground state.", "The crystal's relaxation began in space group Pm-3n with 8 atoms in the primitive cell, and didn't keep that symmetry.", "Another structure of this formula, in space group Im-3m, lies 64 meV per atom below the crystal."]}, "run_times": {"this_property": ["r²SCAN single point with band energies, 3 runs (8 atoms, 864 k-points, spin-polarised): from 25 s (bands at 120 k-points) to 40 s (bands at 346 k-points) on 16 vCPUs (AMD EPYC), summing to 1.7 min.", "BoltzTraP2, band interpolation and Boltzmann transport, 2 runs (8 atoms, 10 bands): 5 s (120 irreducible k-points) and 6 s (346 irreducible k-points) on 4 vCPUs (Intel Xeon).", "Together these used 28 vCPU-minutes."]}}